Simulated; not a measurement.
{"formula": "La3Pd13B2", "space_group": "P6/mmm", "property": "electric field gradients and quadrupole couplings", "method": {"name": "r²SCAN", "program": "our DFT code", "known_error": "In our tests on 74 crystals, 83 quadrupole couplings of various elements lay typically 10% from the measured ones, and within 25% four times in five, though small ones can be far off."}, "notes": ["The gradients are for atoms at rest. Vzz is the tensor's principal value of largest size. A coupling is the size of eQVzz/h, for the isotope's tabulated quadrupole moment Q (Stone, IAEA, INDC(NDS)-0833, 2021). A site's number counts its element's sites in the structure's order."], "caution": "Some of these results are doubtful; see the notes after them.", "values": {"sites": {"La1": {"Vzz_1e21_V_per_m2": 18.6, "asymmetry": 0.0, "isotope": "139La", "quadrupole_coupling_size_MHz": 92.8, "highest_NQR_line_MHz": 19.9}, "La2": {"Vzz_1e21_V_per_m2": 12.9, "asymmetry": 0.0, "isotope": "139La", "quadrupole_coupling_size_MHz": 64.1, "highest_NQR_line_MHz": 13.7}, "Pd1": {"Vzz_1e21_V_per_m2": 8.95, "asymmetry": 0.9, "isotope": "105Pd", "quadrupole_coupling_size_MHz": 143, "highest_NQR_line_MHz": 38.4}, "Pd2": {"Vzz_1e21_V_per_m2": -7.69, "asymmetry": 0.0, "isotope": "105Pd", "quadrupole_coupling_size_MHz": 123, "highest_NQR_line_MHz": 36.8}, "Pd3": {"Vzz_1e21_V_per_m2": -11.4, "asymmetry": 0.7, "isotope": "105Pd", "quadrupole_coupling_size_MHz": 182, "highest_NQR_line_MHz": 50.6}, "B": {"Vzz_1e21_V_per_m2": -0.59, "asymmetry": 0.0, "Vzz_axis": "along c", "isotope": "11B", "quadrupole_coupling_size_MHz": 0.578, "highest_NQR_line_MHz": 0.289}}}, "structure": {"cell": {"a": 5.436, "c": 12.121}, "sites": [["La", "1a", 0, 0, 0], ["La", "2e", 0, 0, 0.3345], ["Pd", "3g", 0.5, 0, 0.5], ["Pd", "4h", "1/3", "2/3", 0.3142], ["Pd", "6i", 0.5, 0, 0.1241], ["B", "2c", "1/3", "2/3", 0]], "relaxed_in": "r²SCAN", "starting_structure": "a guess, made by putting other elements into another crystal's structure, and relaxing or resizing it with learned potentials"}, "ground_state": {"method": "r²SCAN", "program": "our DFT code", "energy_above_hull_meV_per_atom": 0, "magnetic_order": "none"}, "notes_on_the_results": {"notes": ["By Löwdin's projections, B's p orbital along the axis of Vzz holds 0.93 electrons, and the two across it 0.78 each on average. These counts move charge from anions to cations, so they compare only between sites with like neighbours, and to about 0.03 electron. In our tests an imbalance of under 0.2 electron followed the gradient poorly.", "The gradient at Pd1, Pd2 and Pd3 is what is left of large parts that cancel. In our repeats of gradients over 0.3 × 10²¹ V/m² that passed our other checks, our DFT code's and VASP's sizes differed by over a quarter at 3 of 36 sites of Pd and 12 of 55 of Pt.", "At La1, La2, Pd1, Pd2 and Pd3, a coarser mesh of k-points may change the gradient by up to a quarter, or by 0.04 × 10²¹ V/m² where it is small.", "Where the asymmetry is near 1, Vzz's sign and axis say little."]}, "run_times": {"this_property": ["Our DFT code, r²SCAN single point with electric field gradients (18 atoms, 864 k-points): 20 s on 16 vCPUs (AMD EPYC).", "Our DFT code, r²SCAN single point with electric field gradients (18 atoms, 324 k-points): 31 s on 4 vCPUs (AMD EPYC).", "Our DFT code, r²SCAN single point (18 atoms, 324 k-points): 43 s on 4 vCPUs (AMD EPYC).", "Together these used 10 vCPU-minutes."]}}